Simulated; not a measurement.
{"formula": "SrZrF6", "space_group": "Cmme", "property": "point defect", "of": {"defect": "Sr vacancy"}, "method": {"name": "r²SCAN supercell at one k-point, searched from several starting structures in PBEsol, corrected for its size, and set against HSE06's band edges", "program": "VASP 6.6.1, with our DFT code for the band edges and the permittivity, and pydefect 0.10.1 for the correction"}, "notes": ["Charges from +2 to −2 were calculated, in a supercell of 96 atoms whose images lie 10.7 Å apart. There, at one mean-value k-point, away from Γ, VASP relaxed 26 defect structures with PBEsol, and then, with r²SCAN, the best at each charge that the defect held. A relaxation stops, often at its first step in the second functional, once it is predicted to gain under 4 meV more in the first or 8 meV in the second, and that gain is counted. One that runs out of steps may have up to 50 meV left. The size correction (after Kumagai and Oba) uses a static permittivity of 8.4 to 14.4 by axis.", "Only the nearest neighbours are listed, so longer bonds may be left out.", "The remaining notes are on the crystal's structure and ground state.", "The gap of a halide in r²SCAN is typically 25 to 35% too narrow, by our tests."], "caution": "Some of these results are doubtful; see the notes after them.", "values": {"stable_charges": null, "transition_levels": null, "formation_energy_with_fermi_level_at_valence_band_top_eV": null, "formation_energy_with_fermi_level_in_mid_gap_eV": null}, "structure": {"cell": {"a": 7.55, "b": 10.946, "c": 5.332}, "sites": [["Sr", "4g", 0, 0.25, 0.4531], ["Zr", "4a", 0.25, 0, 0], ["F", "8m", 0, 0.0764, 0.1543], ["F", "16o", 0.1888, 0.1281, 0.7385]], "relaxed_in": "r²SCAN", "starting_structure": "a calculated one from the Materials Project"}, "ground_state": {"method": "r²SCAN", "program": "our DFT code", "energy_above_hull_meV_per_atom": 0, "magnetic_order": "none"}, "notes_on_the_results": {"notes": ["The band edges are HSE06's, by our DFT code, 8.7 eV apart. Aligned by the mean electrostatic potential, HSE06's valence-band top lies 1.05 eV below r²SCAN's, and its conduction-band bottom 0.50 eV above r²SCAN's, whose gap is 7.17 eV with the supercell's settings. Unless it is said below, a deep level stays put while those edges move, so its depth changes by that edge's shift.", "The defect's levels aren't settled, since at a charge of 0 a run didn't finish or didn't settle.", "The study goes on without counting those runs of the defect, so none of the numbers below is settled. As the Fermi level rises through the gap, the defect's charge goes from +1 to −1, then −2. (+1/−1) isn't settled: it comes out 0.59 eV above the valence-band top and 8.13 eV below the conduction-band bottom, but would move towards the trapped hole's level by as much as that one is too deep, divided by its change of charge. The crossing (+1/−2) doesn't depend on that, and lies 1.35 eV above the valence-band top. (−1/−2) lies 2.88 eV above the valence-band top and 5.83 eV below the conduction-band bottom: its hole traps itself on a single F (one with 1 Sr and 1 Zr neighbours). That comes from the closed shell's own orbital, counted from the band edge, which avoids the self-interaction that spreads such a carrier. This level moves with that edge, so HSE06's shift is no part of its depth.", "At a charge of −2, its 10 nearest F (at first 2.48 to 2.89 Å away) move about 0.1 Å outwards. At a charge of +1, with one unpaired electron and 75% of the atoms' spin on three F, one F atom nearby moves 4.0 Å, into the empty site, and then has 1 F at 1.48 Å. At a charge of −1 the defect has the trapped hole. 88% of its orbital is on one F, with 7% on another F nearby. The first F's bond to Zr, of 1.97 Å, lengthens by 0.37 Å, and its bond to Sr, of 2.58 Å, lengthens by 0.78 Å. The angle between those two bonds closes from 119° to 98°.", "Formation energy, not settled: −1.26 eV with the Fermi level in mid-gap (3.40 eV at the valence-band top and −9.98 eV at the conduction-band bottom), under the conditions of growth that favour the defect most, with a chemical potential, counted from the element at 0 K, of −10.91 eV for Sr, in equilibrium with F₂ gas at 1000 K and 1 bar and solid ZrF₄ from the Materials Project. Under the conditions that favour it least, it costs 8.20 eV more. Where the energy is below zero, the defect would form until it had moved the Fermi level.", "At a charge of −1 the defect can capture an electron from the conduction-band bottom, which frees 5.83 eV. Its luminescence isn't settled, since its levels aren't, so these numbers are only for information. The atoms then move, by 10.2 amu^½ Å in mass-weighted distance, and give 2.85 eV to phonons, so the emission peaks at 2.98 eV. Of that relaxation, 0.63 eV is the correction for the cell's size, mostly for the ions' polarisation beyond it. The motion and its forces are only those within the cell. By the forces that set off that motion, the phonons' mean energy is 37 meV, and so the Huang–Rhys factor is 77. That makes the band 0.76 eV wide at half its height in the cold, and 0.98 eV at 300 K. The two states' parabolas cross 0.78 eV up, which is the classical barrier to capture without light. Any error in HSE06's gap passes into these energies.", "At a charge of 0 at least one starting structure didn't settle, or rearranged the whole cell, and is left out. At a charge of 0 or above, the vacancy's holes can bond the anions around it in many ways. So further starting structures brought those anions together, or moved one towards the empty site. The most promising new structures, if any, were also relaxed in r²SCAN, and count where it finds them clearly lower. A still lower one isn't ruled out.", "These further numbers aren't settled. A state at a charge of +2 isn't counted, since this method can't put a further, loosely held hole on the same footing as the trapped first one. If it is counted, then by r²SCAN's own states, at +2, +1, 0, −1 and −2, without the trapped one, (+2/+1) lies 0.58 eV above the valence-band top."], "on_the_method": {"known_error": "This sort of defect wasn't checked systematically, but donors' levels deeper than 0.1 eV were 0.4 eV from measured ones on average, and anion vacancies' 0.6 eV; formation energies were 0.5 eV off for Schottky and Frenkel pairs, nearly all in halides, and a like calculation of neutral oxygen vacancies was 0.8 eV off."}}, "run_times": {"this_property": ["Our DFT code, r²SCAN single point (16 atoms, 54 k-points): 13 s on 4 vCPUs (Intel Xeon).", "Our DFT code, HSE06 single point with band energies (16 atoms, 36 k-points, bands at 1 k-point): 53 s on 16 vCPUs (Intel Xeon).", "Our DFT code, r²SCAN single point with band energies (16 atoms, 90 k-points, bands at 4 k-points): 15 s on 4 vCPUs (Intel Xeon).", "Our DFT code, r²SCAN DFPT Γ-point phonons, permittivity and Born charges with their ground state (16 atoms, 54 k-points, further k-points of its own for the field's response): 24 s on 16 vCPUs (AMD EPYC).", "pydefect, finite-size charge corrections, 27 runs: 2 to 3 s each on 4 vCPUs, summing to 64 s.", "Its runs, timed or not, include those on the perfect crystal, and any on an element, but not those behind its hull of competing phases."]}}